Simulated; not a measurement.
{"formula": "LiScP2O7", "space_group": "P2_1", "property": "spontaneous polarisation and its reversal", "method": {"name": "r²SCAN, by the Berry phase along a path from a relaxed non-polar structure, at 0 K", "program": "The DFT code, with our own scripts for that structure, the path, the branch and the barrier", "known_error": "The error of these figures isn't known, since our tests against measurement counted no such run."}, "notes": ["Of five far references that were found, DFT was given only the one that a learned potential, PET-OMat, chose after relaxing each itself. No value here is the potential's.", "The search can miss a real ferroelectric, as in our tests it did NaNO₂, which reverses by turning its groups.", "The remaining notes are on the crystal's structure and ground state.", "The gap in r²SCAN is typically 20 to 30% too narrow, by our tests."], "caution": "Some of these results are doubtful; see the notes after them.", "structure": {"cell": {"a": 4.942, "b": 8.392, "c": 7.066, "beta": 109.56}, "sites": [["Li", "2a", 0.1831, 0, 0.1604], ["Sc", "2a", 0.2142, 0.3543, 0.2321], ["P", "2a", 0.2086, 0.0684, 0.5782], ["P", "2a", 0.4044, 0.676, 0.0325], ["O", "2a", 0.0523, 0.5301, 0.3657], ["O", "2a", 0.1377, 0.1522, 0.3765], ["O", "2a", 0.2025, 0.8185, 0.992], ["O", "2a", 0.2419, 0.5192, 0.0145], ["O", "2a", 0.3988, 0.1974, 0.7364], ["O", "2a", 0.3914, 0.9221, 0.5838], ["O", "2a", 0.3966, 0.1762, 0.0912]], "relaxed_in": "r²SCAN", "starting_structure": "a measured one from the Crystallography Open Database"}, "values": {"spontaneous_polarisation_μC_per_cm2": null, "switching_barrier_upper_bound_meV_per_atom": null, "polar_well_depth_upper_bound_meV_per_atom": null, "ideal_switching_field_upper_bound_MV_per_cm": null}, "ground_state": {"method": "r²SCAN", "program": "dft", "energy_above_hull_meV_per_atom": 0, "magnetic_order": "none"}, "notes_on_the_results": {"notes": ["This run failed a check, so its figures are only in these notes, as calculated, and aren't given as values. The route that was found is so long and so high that it says little of the crystal's own polarisation.", "The polarisation came out as 16.4 μC/cm², along +b. The polarisation is the change from the reference, a non-polar structure halfway to the reversed crystal, on the one branch that the Berry phase follows over 11 points of a path from there to the crystal, which are interpolated and not relaxed. It is the charge that this route carries, and one that moves other atoms, or turns whole molecules, can give another size or the opposite sign.", "Relaxed with its symmetry held, the reference has space group P-1, and came out 33.1 meV per atom above the crystal.", "With its own axes and origin, it has a = 4.978 Å, b = 6.99 Å, c = 8.417 Å, alpha = 92.24°, beta = 92.38° and gamma = 108.57°, with Li at 1a (0, 0, 0), Li at 1h (0.5, 0.5, 0.5), Sc at 1b (0, 0, 0.5), Sc at 1e (0.5, 0.5, 0), P at 2i (0.0414, 0.6551, 0.7715), P at 2i (0.3792, 0.7536, 0.3026), O at 2i (0.1077, 0.3016, 0.0819), O at 2i (0.1185, 0.8304, 0.6657), O at 2i (0.1927, 0.5209, 0.3376), O at 2i (0.1948, 0.8853, 0.32), O at 2i (0.2841, 0.5762, 0.8097), O at 2i (0.3897, 0.2211, 0.566) and O at 2i (0.479, 0.7481, 0.1353).", "From the reference to the crystal, the crystal's sites move along the polarisation by Li +1.12, Sc −0.10, P1 −0.09, P2 +0.19, O1 −0.18, O2 +0.31, O3 +0.22, O4 +0.02, O5 −0.17, O6 −0.15 and O7 −0.04 Å, measured from the mean of the O atoms. The largest shift in any direction is 1.41 Å, of Li.", "Barrier to reversal: at most 263 meV per atom, at 39% of the way from the crystal to the reference. The points between the two are interpolated and not relaxed, so the hump may be far smaller or absent on a better path, and another route could be easier. Without the hump, the barrier would be the reference's own height.", "No switching field is given, since that needs a clear barrier, and a polarisation that is sizeable and grows steadily all along the path.", "The path has a gap at every point that was calculated, and the reference's is 5.61 eV.", "The search found only far references, which take a large shear, or a shift of over 1.2 Å for some atom or 0.56 Å as a root mean square. A real crystal may well not switch by so long a route."]}, "run_times": {"this_property": ["The learned potential PET-OMat, screening of polarisation-switching paths (22 atoms, 5 paths): 47 s on 4 vCPUs (Intel Xeon).", "r²SCAN relaxation (22 atoms, 40 k-points, 12 steps): 21 s on 16 vCPUs (AMD EPYC).", "r²SCAN single point (22 atoms, 160 k-points): 18 s on 16 vCPUs (AMD EPYC).", "r²SCAN single point with band energies, 2 runs (22 atoms, 40 k-points): 14 s (bands at 98 k-points) and 32 s (bands at 155 k-points) on 16 vCPUs (AMD EPYC).", "r²SCAN single point with Berry-phase polarisation, 10 runs (22 atoms, 60 k-points): 32 to 78 s each on 16 vCPUs, summing to 8.3 min.", "r²SCAN single point with Berry-phase polarisation (22 atoms, 60 k-points): 68 s on 4 vCPUs (AMD EPYC).", "Together these used 2.7 vCPU-hours."]}}